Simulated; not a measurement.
{"formula": "V2Cr2Al", "space_group": "R-3m", "property": "orbital make-up of the electronic states", "method": {"name": "r²SCAN, with Löwdin's projections of the states", "program": "our DFT code", "known_error": "In our tests on 61 crystals, our DFT code and VASP agreed within 0.05 eV on a centre and 1 point on a share nine times in ten, but another choice of orbitals often changes a share by 10 to 60% of itself, and typically moves a centre by 0.1 eV, or by 0.3 for an early metal's d and 0.7 for a metal's p."}, "notes": ["Our DFT code projects the states on free atoms' orbitals, made orthogonal by Löwdin's method, and our own script averages over energy, so counts and shares are approximate.", "A shell's centre is the mean energy of the middle 80% of its filled states, over all its element's atoms, and its marks are the means around their 10% and 90% points. Its count includes its share of the bonds, so a formally empty shell has one too.", "Energies are from the Fermi level, and states are counted down to −17 eV. A shell may have gaps between its marks, so its centre is a mean and needn't be a level. Weight in a distant band can pull a mark far out, and the centre too.", "Densities of states are of both spins, and are converged to about 5%, except beside narrow peaks and in dips. Those at the Fermi level are averaged over about 0.1 eV, so beside a steep edge they take in its tail.", "The rest of the states lies in shells that aren't named, such as most elements' outer s, or in no orbital, as between the atoms. Most metals' empty p shells aren't projected on, so their neighbours' counts and shares take in part of that weight.", "The remaining notes are on the crystal's structure and ground state.", "r²SCAN puts the magnetic metals Cr, Fe and Co too low in energy beside many of their compounds, so one that has been made can seem unstable, most of all where that element is among its competing phases.", "r²SCAN can give a metal moments that are too large, or that the real one lacks, and can choose the wrong order."], "structure": {"cell": {"a": 4.239, "c": 13}, "sites": [["V", "6c", 0, 0, 0.2092], ["Cr", "6c", 0, 0, 0.4076], ["Al", "3a", 0, 0, 0]], "relaxed_in": "r²SCAN", "starting_structure": "a calculated one from the Alexandria database"}, "values": {"filled_shells": {"V 3d": {"electrons_per_atom": 3.9, "centre_eV": -1.23, "lower_mark_eV": -3.0, "upper_mark_eV": -0.3}, "Cr 3d": {"electrons_per_atom": 5.2, "centre_eV": -1.57, "lower_mark_eV": -3.2, "upper_mark_eV": -0.4}, "Al 3p": {"electrons_per_atom": 2.6, "centre_eV": -2.59, "lower_mark_eV": -4.6, "upper_mark_eV": -0.5}}, "states_at_the_fermi_level_per_eV_per_atom": 1.0, "mean_states_per_eV_per_atom_in_ranges_from_the_fermi_level": {"−1.5 to 0 eV": 1.56, "−0.3 to 0 eV": 1.29, "0 to 0.3 eV": 0.64, "0 to 1.5 eV": 0.3}, "shares_at_the_fermi_level_percent": {"V 3d": 45, "Cr 3d": 39, "Al 3p": 7, "the rest": 9}, "states_at_the_fermi_level_per_eV_per_atom_of_its_element": {"V 3d": 1.13, "Cr 3d": 0.97, "Al 3p": 0.36}}, "ground_state": {"method": "r²SCAN", "program": "our DFT code", "energy_above_hull_meV_per_atom": 82, "magnetic_order": "antiferromagnetic"}, "notes_on_the_results": {"notes": ["Within 1.5 eV of the Fermi level the density of states, per eV and atom and averaged over about 0.1 eV, is highest (2.01) at −1.45 eV. It stays above half of that from −1.78 to −0.03 eV, which reaches beyond those 1.5 eV. Unaveraged, it is under 0.002, as in a gap or a very light band, from about +1.03 to +1.23 eV."]}, "run_times": {"this_property": ["Our DFT code, r²SCAN single point with density of states (10 atoms, 10×10×10 k-mesh, 18×18×18 k-mesh for the density of states, spin-polarised): 48 s on 16 vCPUs (AMD EPYC)."]}}